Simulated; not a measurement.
{"formula": "SrCrF5", "space_group": "P2_12_12_1", "property": "magnetic ordering temperature, exchange couplings and magnons", "method": {"name": "r²SCAN+U (U = 1 eV on Cr) fit to collinear orders' energies, with a classical Monte Carlo", "program": "The DFT code and UppASD 6.0.2", "known_error": "On oxides and fluorides with a U it was mostly too low, and came within a quarter of the measured ordering temperature for 7 of 9 in our first test but only 1 of 11 in a second, where it gave 0.1 to 2 times the measured one, and it was far too high for a ferromagnetic iodide."}, "notes": ["These values belong to the calculated collinear order, which may well not be the real one, and another order would have others.", "The couplings are from the energies of collinear orders, with the relaxed crystal held. 15 runs were made, in cells of up to 56 atoms. The k-meshes have 12 to 24 points.", "The magnons are from linear spin-wave theory without anisotropy.", "The Curie–Weiss temperature is much rougher than an ordering temperature, and can have the wrong sign where couplings compete.", "A coupling's neighbours are the number of such pairs that an atom of its first site has, on average.", "With the same couplings, quantum spins S would have mean-field and Curie–Weiss temperatures (S + 1)/S times as large as these classical ones.", "With a U the couplings and magnons may still be too strong. Classical spins order too low, which can hide that in the temperature.", "The remaining notes are on the crystal's structure and ground state.", "In our tests on five chlorides and bromides, the gap in r²SCAN with a U was up to 1.5 eV too narrow. We have tested no fluoride, whose gap may be several eV too narrow.", "r²SCAN+U can choose the wrong magnetic order, or give one to a crystal that really has none."], "caution": "The crystal's structure or ground state is in some doubt; see the notes after the results.", "structure": {"cell": {"a": 4.989, "b": 5.591, "c": 13.292}, "sites": [["Sr", "4a", 0.2437, 0.1558, 0.3412], ["Cr", "4a", 0.1738, 0.8614, 0.5883], ["F", "4a", 0.0068, 0.1236, 0.5244], ["F", "4a", 0.0793, 0.3688, 0.8068], ["F", "4a", 0.0641, 0.1338, 0.9791], ["F", "4a", 0.1219, 0.9328, 0.1691], ["F", "4a", 0.159, 0.3955, 0.1555]], "relaxed_in": "r²SCAN+U (U = 1 eV on Cr)", "starting_structure": "a guess, made by putting other elements into another crystal's structure, and relaxing or resizing it with learned potentials"}, "values": {"neel_temperature_K": 1.4, "mean_field_temperature_K": 2.9, "curie_weiss_temperature_K": -2.1, "model_keeps_the_order": true, "magnon_bandwidth_meV": 0.57, "fastest_magnon_speed_km_per_s": 0.18, "slowest_magnon_speed_km_per_s": 0.08, "mean_spins_with_what_they_induce_μB": {"Cr": 3.0}, "chief_couplings": [{"pair": "Cr–Cr", "distance_Å": 3.65, "neighbours": 2, "spins": "opposed", "J_meV": -0.3}, {"pair": "Cr–Cr", "distance_Å": 4.99, "neighbours": 2, "spins": "parallel", "J_meV": 0.01}, {"pair": "Cr–Cr", "distance_Å": 5.41, "neighbours": 2, "spins": "parallel", "J_meV": 0.01}, {"pair": "Cr–Cr", "distance_Å": 5.53, "neighbours": 2, "spins": "opposed", "J_meV": -0.02}, {"pair": "Cr–Cr", "distance_Å": 5.59, "neighbours": 2, "spins": "parallel", "J_meV": -0.02}, {"pair": "Cr–Cr", "distance_Å": 6.07, "neighbours": 2, "spins": "parallel", "J_meV": 0.04}]}, "measured": ["Measured on SrCrF5 (phase not stated): Curie-Weiss temperature -18 K (magnetic susceptibility)."], "ground_state": {"method": "r²SCAN+U", "program": "dft", "energy_above_hull_meV_per_atom": 0, "magnetic_order": "antiferromagnetic", "kind_of_order_is_decided_in_this_method": false}, "notes_on_the_results": {"notes": ["They are fitted to E = −Σ J e·e over pairs of unit vectors, so a positive J favours parallel spins. There are 7 couplings, out to 6.9 Å, which take in those of longer bonds. Of the couplings, 1 is too small to tell from none, and taken as none. The fit misses the energies by 0.00 meV per spin, where those energies span 0.75 meV per spin.", "All of one atom's couplings add up to: Cr +0.74 meV. In such a sum each counts as positive where it favours this order. In the model, parallel spins lie 0.64 meV per spin above this order, with the structure held.", "In the model this order is stable against every small turn, so no spiral, canting or other order lies lower.", "The remaining notes are on the crystal's structure and ground state.", "The magnetic order is undecided, since the lowest states are too close to rank with confidence.", "The gap depends on the order: in r²SCAN+U and on the same k-points, another state, with a net moment of 1.5 μB per formula unit, has a gap that is 0.31 eV narrower."]}, "run_times": {"this_property": ["r²SCAN+U single point, 4 runs (28 atoms, 24 k-points, spin-polarised): 51 to 58 s each on 4 vCPUs, summing to 3.6 min.", "r²SCAN+U single point, 11 runs (56 atoms, spin-polarised): from 14 s to 28 s (both of those: 12 k-points) on 16 vCPUs (AMD EPYC), summing to 4.0 min.", "UppASD, classical Heisenberg Monte Carlo temperature scan with the model's ground state and spin waves (4 spins and 24 couplings per cell, supercells of some thousands of spins): 34 s on 16 vCPUs (AMD EPYC).", "Together these used 88 vCPU-minutes."]}}